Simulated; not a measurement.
{"reaction": "Y(NEtMe)3 → YH(NEtMe)2 + MeN=CHMe", "what": "β-Hydride elimination from NEtMe in tris(ethylmethylamido)yttrium, in the gas", "ligands": {"NEtMe": "ethylmethylamido"}, "about": "Each species is calculated as one uncharged molecule in vacuum, in its lowest form found, whatever its form in a real solid, liquid or vapour. Molecules are chosen to fill series, and some have never been made.", "series": ["β-Hydride elimination from NEtMe in M(NEtMe)3, in the gas", "β-Hydride elimination from X in YX3, in the gas"], "method": {"program": "The DFT code, in Gaussian basis sets, with all electrons and scalar relativity (X2C).", "structures": "Shapes, conformers and spins were searched with the learned potential OrbMol-v2. The lowest few of each spin were then relaxed in PBE0-D3(BJ), which also gave the harmonic vibrations. That used x2c-TZVPPall on C and H, and the energies' basis on other atoms.", "energies": "Single points on those structures, each with a search for lower electronic states, in x2c-TZVPPall (quadruple zeta from K on) with added diffuse functions, and with no counterpoise correction. Open shells are unrestricted, and so is a singlet where that lowers it. Each species has the spin that is lowest in ωB97M-V, which is the main method. ωB97M(2) is a double hybrid.", "CCSD(T)": "On restricted Hartree–Fock orbitals, in x2c-TZVPPall, plus MP2's change on going to x2c-QZVPPall with added diffuse functions. Hf to Hg instead have cc-pwCVTZ-PP and cc-pwCVQZ-PP, with core potentials. The valence is correlated, with any shells just under it, and the rest is frozen. It isn't extrapolated to a complete basis.", "thermal_terms": "An ideal gas at 1 bar, of rigid rotors with PBE0-D3(BJ)'s unscaled harmonic vibrations. The entropy of modes under about 100 cm⁻¹ is damped by Grimme's formula. Only one conformer counts, so entropies and free energies of floppy molecules are rough. All the methods share these terms, and the spin–orbit shift.", "charges_and_bond_orders": "Intrinsic charges and spin populations come from the DFT code's own form of intrinsic atomic orbitals, and bond orders are Wiberg–Mayer indices in similar orbitals.", "spin_orbit_coupling": "Its shift is that of self-consistent two-component PBE0, in a triple-zeta basis with spin–orbit core potentials on heavy atoms. A light degenerate radical has its first-order lowering instead, and a free F, Cl or Br atom has its hydride's shift plus that lowering (an atom's from the DFT code's built-in PBE atom)."}, "check_against_measurements": "This kind of step is unchecked, as the check had no such case. On 16 measured enthalpies of reductive elimination (of H2, CH4, SiH4 or a halogen, mostly from groups 13 and 14), ωB97M-V is off by a mean of 11 kJ/mol (3.7%), and passes the marks that were set beforehand.", "check_of_the_search": "Of 139 random reactions that were searched again, with 2.5 times the effort and other random starts, 0 of 263 species and 2 of 32 saddles came out over 4 kJ/mol lower. The largest fall in a barrier was 41 kJ/mol (13%). The reaction enthalpies moved by a mean of 0.1 kJ/mol (0.04%). That leaves out 1 whose repeat hadn't ended.", "products_less_reactants": {"enthalpy_at_298_K_kJ_per_mol": {"ωB97M-V": 171.4, "PBE0-D3(BJ)": 180.5, "r²SCAN-D4": 178.7, "ωB97M(2)": 174.6, "CCSD(T)": 175.7}, "agreement": "The 5 values agree on its sign. They span 9 kJ/mol, or 5% of ωB97M-V's.", "its_parts_kJ_per_mol": {"ωB97M-V electronic energy": 189.1, "spin–orbit shift": 0.0, "PBE0-D3(BJ) zero-point energy": -18.3, "heating to 298 K": 0.6}, "PBE0-D3(BJ)_entropy_at_298_K_J_per_mol_K": 195, "ωB97M-V_Gibbs_energy_at_1_bar_kJ_per_mol": {"298 K": 113, "500 K": 70, "700 K": 27}, "D3(BJ)_dispersion's_part_of_PBE0's_value_kJ_per_mol": 23.2}, "barrier": {"path": "One step, in the reactant's spin, in which a hydrogen moves from the ligand's β carbon to the centre, through a four-membered ring. No other mechanism was searched, and one may be faster.", "search": "It's the lowest found in 48 tries with the learned potential OrbMol-v2, refined in PBE0-D3(BJ). It was followed downhill to both sides in PBE0-D3(BJ) too.", "check_against_measurements": "This reaction counts as unchecked, as the check had too few cases like it. A check on 9 measured activation energies (of β-hydride elimination from alkyls of B, Al and Ga, and of the decay of SiH4, Si2H6 and GeH4) missed its marks, as only 5 gave a saddle in PBE0. With ωB97M-V added for such saddles, 9 of the same cases give one, and ωB97M-V is off by a mean of 10 kJ/mol (6.3%), and most on Si2H6, whose saddle lies under its products. Its changes between like molecules are 83% off, and too few are clear for a verdict.", "notes": ["In enthalpy the saddle lies below the separate products, so parting those takes more than this barrier."], "from_the_separate_reactants_to_the_saddle_without_tunnelling": {"enthalpy_at_298_K_kJ_per_mol": {"ωB97M-V": 83.0, "PBE0-D3(BJ)": 89.2, "r²SCAN-D4": 80.6, "ωB97M(2)": 86.8, "CCSD(T)": 85.5}, "agreement": "The 5 values agree on its sign. They span 9 kJ/mol, or 10% of ωB97M-V's.", "its_parts_kJ_per_mol": {"ωB97M-V electronic energy": 99.1, "spin–orbit shift": 0.0, "PBE0-D3(BJ) zero-point energy": -15.5, "heating to 298 K": -0.7}, "PBE0-D3(BJ)_entropy_at_298_K_J_per_mol_K": 4, "ωB97M-V_Gibbs_energy_at_1_bar_kJ_per_mol": {"298 K": 82, "500 K": 81, "700 K": 79}, "D3(BJ)_dispersion's_part_of_PBE0's_value_kJ_per_mol": -0.3}, "saddle_in_PBE0-D3(BJ)": {"imaginary_wavenumber_cm⁻¹": 276, "breaking": [{"bond": "C–H", "length_Å": 2.09, "order": 0.18}, {"bond": "Y–N", "length_Å": 2.375, "order": 0.42}], "forming": [{"bond": "Y–H", "length_Å": 2.089, "order": 0.56}], "moving_hydrogen's_intrinsic_charge_e": -0.37, "centre's_intrinsic_charge_e": 1.12, "atoms_Å": "Y 0.000 0.000 0.000; C -2.315 1.208 1.324; C -2.865 -0.187 1.066; N -1.888 -0.997 0.393; C -2.327 -2.349 0.216; H -3.043 1.852 1.818; H -1.438 1.171 1.986; H -2.046 1.719 0.387; H -3.799 -0.101 0.483; H -3.160 -0.631 2.033; H -3.234 -2.426 -0.407; H -1.554 -2.952 -0.273; H -2.562 -2.848 1.172; C 2.535 0.850 -1.854; C 1.257 0.352 -2.436; N 0.775 -0.799 -2.098; C -0.355 -1.289 -2.863; H 2.726 0.432 -0.863; H 3.351 0.517 -2.505; H 2.552 1.937 -1.808; H 0.055 1.631 -1.303; H 0.898 0.856 -3.336; H -0.212 -2.348 -3.080; H -1.285 -1.201 -2.284; H -0.489 -0.745 -3.804; C 1.029 -2.178 2.537; C 1.733 -0.846 2.700; N 1.414 0.051 1.628; C 2.102 1.309 1.738; H -0.055 -2.043 2.494; H 1.346 -2.672 1.613; H 1.254 -2.852 3.365; H 1.459 -0.409 3.678; H 2.823 -1.017 2.754; H 1.880 1.838 2.680; H 1.809 1.993 0.926; H 3.199 1.207 1.681"}}, "rates": {"method": "Transition-state theory for this one path, with no tunnelling or recrossing. It's capped where the step or its reverse would outrun the collisions of hard spheres 5 Å across. It's the forward rate alone, in the high-pressure limit, so a small molecule at a reactor's pressure can be far slower, and a surface far faster. The rates aren't checked against measurements, and an error of 10 kJ/mol changes one 8-fold at 300 °C. The methods share their entropies, whose error can be tenfold too, and isn't in the spread.", "200 °C": {"log10_of_the_rate_per_s": {"ωB97M-V": 1.4, "PBE0-D3(BJ)": 0.3, "r²SCAN-D4": 0.6, "ωB97M(2)": 1.0, "CCSD(T)": 0.9}, "spread_across_methods_in_powers_of_ten": 1.0, "in_ωB97M-V": {"set_by": "the products' parting", "ΔH_kJ_per_mol": 171, "log10_of_the_prefactor_of_exp(−ΔH/RT)_per_s": 20.2}}, "300 °C": {"log10_of_the_rate_per_s": {"ωB97M-V": 4.7, "PBE0-D3(BJ)": 3.9, "r²SCAN-D4": 4.1, "ωB97M(2)": 4.4, "CCSD(T)": 4.3}, "spread_across_methods_in_powers_of_ten": 0.8, "in_ωB97M-V": {"set_by": "the products' parting", "ΔH_kJ_per_mol": 170, "log10_of_the_prefactor_of_exp(−ΔH/RT)_per_s": 20.2}}, "400 °C": {"log10_of_the_rate_per_s": {"ωB97M-V": 7.0, "PBE0-D3(BJ)": 6.4, "r²SCAN-D4": 6.5, "ωB97M(2)": 6.7, "CCSD(T)": 6.8}, "spread_across_methods_in_powers_of_ten": 0.6, "in_ωB97M-V": {"set_by": "the saddle", "ΔH_kJ_per_mol": 83, "log10_of_the_prefactor_of_exp(−ΔH/RT)_per_s": 13.4}}}, "species": [{"species": "Y(NEtMe)3", "name": "tris(ethylmethylamido)yttrium", "formula": "C9H24N3Y", "spin": "singlet", "starts_relaxed": {"by the learned potential": 48, "by DFT, until clearly higher": 2}, "in_PBE0-D3(BJ)": {"bonds_to_the_centre": [{"ligand": "NEtMe", "count": 3, "distances_Å": {"Y–N": 2.161}, "bond_order": 0.87, "relaxed_force_constant_N_per_m": 210, "ligand's_intrinsic_charge_e": -0.4}], "angles_degrees": {"N–Y–N": [112]}, "centre's_charge_e": {"intrinsic": 1.2, "Bader": 2.07}, "dipole_moment_D": 3.08, "highest_filled_level_eV": -5.25, "orbital_gap_eV": 4.15, "zero_point_energy_kJ_per_mol": 856.8, "entropy_at_298_K_J_per_mol_K": 599, "strongest_harmonic_infrared_bands_[cm⁻¹,km/mol]": [[1199, 225], [1245, 234], [2922, 294], [2935, 890], [2968, 175]], "atoms_Å": "Y 0.000 0.000 0.000; C -1.559 0.785 -2.575; C -1.970 -0.661 -2.344; N -1.229 -1.251 -1.264; C -1.487 -2.659 -1.143; H -1.733 1.406 -1.688; H -0.498 0.846 -2.854; H -2.122 1.239 -3.391; H -1.813 -1.223 -3.281; H -3.059 -0.696 -2.160; H -0.901 -3.092 -0.326; H -1.232 -3.214 -2.062; H -2.546 -2.878 -0.930; C 2.320 -1.980 -0.620; C 2.130 -2.121 0.881; N 1.181 -1.166 1.383; C 1.115 -1.178 2.819; H 1.383 -2.140 -1.168; H 3.038 -2.703 -1.007; H 2.714 -0.985 -0.869; H 1.824 -3.159 1.105; H 3.111 -1.993 1.372; H 2.088 -0.952 3.286; H 0.397 -0.435 3.179; H 0.795 -2.154 3.219; C 1.011 2.508 1.551; C -0.492 2.535 1.779; N -1.158 1.517 1.013; C -2.588 1.638 1.090; H 1.522 3.277 2.132; H 1.452 1.547 1.843; H 1.247 2.704 0.496; H -0.689 2.429 2.861; H -0.869 3.537 1.509; H -2.967 1.533 2.120; H -2.947 2.615 0.723; H -3.075 0.864 0.490"}}, {"species": "YH(NEtMe)2", "name": "bis(ethylmethylamido)hydridoyttrium", "formula": "C6H17N2Y", "spin": "singlet", "starts_relaxed": {"by the learned potential": 32, "by DFT, until clearly higher": 3}, "in_PBE0-D3(BJ)": {"bonds_to_the_centre": [{"ligand": "H", "count": 1, "distances_Å": {"Y–H": 2.024}, "bond_order": 0.79, "relaxed_force_constant_N_per_m": 110, "ligand's_intrinsic_charge_e": -0.43}, {"ligand": "NEtMe", "count": 2, "distances_Å": {"Y–N": 2.134}, "bond_order": 0.94, "relaxed_force_constant_N_per_m": 235, "ligand's_intrinsic_charge_e": -0.37}], "angles_degrees": {"H–Y–N": [117], "N–Y–N": [126]}, "centre's_charge_e": {"intrinsic": 1.18, "Bader": 2.04}, "dipole_moment_D": 2.03, "highest_filled_level_eV": -5.79, "orbital_gap_eV": 4.5, "zero_point_energy_kJ_per_mol": 585.7, "entropy_at_298_K_J_per_mol_K": 500, "strongest_harmonic_infrared_bands_[cm⁻¹,km/mol]": [[188, 120], [568, 206], [1379, 550], [2943, 239], [2955, 142]], "atoms_Å": "Y 0.000 0.000 0.000; H -0.288 1.993 -0.202; C 0.332 -3.174 1.662; C 0.042 -2.056 2.641; N -0.091 -0.788 1.981; C -0.364 0.283 2.910; H 1.265 -2.989 1.121; H 0.433 -4.132 2.174; H -0.474 -3.273 0.929; H -0.875 -2.298 3.204; H 0.846 -2.018 3.395; H -0.460 1.248 2.386; H -1.303 0.134 3.465; H 0.436 0.411 3.656; C -0.656 -0.314 -3.915; C 0.436 -0.176 -2.862; N 0.369 -1.121 -1.769; C 0.630 -2.477 -2.169; H -0.563 0.466 -4.674; H -0.601 -1.278 -4.423; H -1.645 -0.231 -3.459; H 0.372 0.851 -2.451; H 1.419 -0.225 -3.358; H -0.135 -2.884 -2.845; H 1.597 -2.572 -2.687; H 0.662 -3.132 -1.296"}}, {"species": "MeN=CHMe", "name": "N-methylethanimine", "formula": "C3H7N", "smiles": "CC=NC", "spin": "singlet"}], "run_times": ["search over shapes, conformers and spins, with the learned potential OrbMol-v2, 3 runs (11 to 37 atoms): 27 to 401 s each on 4 vCPUs (AMD EPYC).", "PBE0-D3(BJ) relaxations and vibrations, in the DFT code, 2 runs (26 to 37 atoms): 264 to 690 s each on 16 vCPUs (AMD EPYC).", "single points in four functionals, with PBE0's charges and bond orders, in the DFT code, 3 runs (26 to 37 atoms): 291 to 344 s each on 16 vCPUs (AMD EPYC, Intel Xeon).", "PBE0-D3(BJ) relaxations and vibrations, in the DFT code (11 atoms): 15 s on 4 vCPUs (AMD EPYC).", "single points in four functionals, with PBE0's charges and bond orders, in the DFT code (11 atoms): 34 s on 4 vCPUs (AMD EPYC).", "PBE0 single points without and with spin–orbit coupling, in the DFT code, 2 runs (37 atoms): 43 to 44 s each on 16 vCPUs (AMD EPYC).", "CCSD(T) in a triple-zeta basis, and MP2 in a quadruple-zeta one, in the DFT code, 3 runs (26 to 37 atoms): 31 to 80 s each on one H200.", "PBE0 single points without and with spin–orbit coupling, in the DFT code (26 atoms): 32 s on 8 vCPUs (AMD EPYC).", "PBE0 single points without and with spin–orbit coupling, in the DFT code (11 atoms): 4 s on 4 vCPUs (AMD EPYC).", "CCSD(T) in a triple-zeta basis, and MP2 in a quadruple-zeta one, in the DFT code (11 atoms): 12 s on 8 vCPUs (AMD EPYC).", "search for the saddle point, with the learned potential OrbMol-v2 (37 atoms): 1,861 s on 4 vCPUs (AMD EPYC).", "PBE0-D3(BJ) saddle search and vibrations, in the DFT code (37 atoms): 1,524 s on 16 vCPUs (AMD EPYC)."]}